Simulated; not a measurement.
{"formula": "Rb3Mn2Br2Cl5", "space_group": "I4/mmm", "property": "Bader charges", "method": {"name": "r²SCAN+U+rVV10 (U = 1.7 eV on Mn), with Bader's analysis of the density", "program": "our DFT code", "known_error": "In our tests on over 100 crystals, our DFT code's and VASP's mean charges of an element differed by 0.01 e in the median, and by about 0.3 e at most, in perchlorates, where our DFT code's match a calculation with all the electrons."}, "notes": ["A Bader charge is not an oxidation state: in a salt it's usually smaller, and in an alloy it also counts how the atoms share the space.", "Our own script averages the atoms' charges, and gives any maximum of the density on a bond between two like atoms of a non-metal or metalloid to those atoms.", "The remaining notes are on the crystal's structure and ground state.", "In our tests on five chlorides and bromides, the gap in r²SCAN with a U was up to 1.5 eV too narrow.", "r²SCAN+U+rVV10 can choose the wrong magnetic order, or give one to a crystal that really has none."], "values": {"mean_charges_e": {"Rb": 0.87, "Mn": 1.44, "Br": -0.78, "Cl": -0.79}, "mean_basin_volumes_Å3": {"Rb": 27.7, "Mn": 11.2, "Br": 43.8, "Cl": 29.0}}, "structure": {"cell": {"a": 5.044, "c": 26.771}, "sites": [["Rb", "2a", 0, 0, 0], ["Rb", "4e", 0, 0, 0.1779], ["Mn", "4e", 0, 0, 0.4046], ["Br", "4e", 0, 0, 0.3052], ["Cl", "2b", 0, 0, 0.5], ["Cl", "8g", 0, 0.5, 0.0921]], "relaxed_in": "r²SCAN+U+rVV10 (U = 1.7 eV on Mn)", "starting_structure": "a calculated one from the Alexandria database"}, "ground_state": {"method": "r²SCAN+U+rVV10", "program": "our DFT code", "energy_above_hull_meV_per_atom": 0, "magnetic_order": "antiferromagnetic"}, "run_times": {"this_property": ["Our DFT code, r²SCAN+U+rVV10 single point with Bader charges (24 atoms, 64 k-points, spin-polarised): 65 s on 16 vCPUs (Intel Xeon)."]}}